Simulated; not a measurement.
{"guest": "S", "face": "ε-TaN(10-11)", "about": "S in place of Ta, from the face inwards. That bears on whether it gathers at the face of a growing film of TaN, or is buried in it. The face was cut from the crystal with a = 5.21, c = 2.91 Å, with N outermost.", "method": "Plane-wave PAW DFT in VASP 6.6.1, with its usual datasets at 450 eV. rev-vdW-DF2 made the structures, from the proposals of the learned potential PET-MAD. RPBE, BEEF-vdW and r²SCAN+rVV10 are single points on those, with all lengths scaled to each one's own lattice. The face is an ideal one, in a small cell with no other defect, and energies are electronic unless they say otherwise. The slab is Ta45N45, 11.6 Å thick with its lowest 33 atoms held, in a cell of 0.84 nm² by 25.2 Å. Its k-mesh is 2×2 shifted for structures and 4×4 shifted for energies, which are extrapolated from a Gaussian smearing of 0.2 eV, and have a dipole correction. The slab's runs have no spin, and each state was tested for a magnet from one start in rev-vdW-DF2. Against rev-vdW-DF2's, lengths are +0.8% in RPBE, +0.4% in BEEF-vdW, -0.2% in r²SCAN+rVV10. The guest is counted from H2S less H2, in the gas, and the atom that it replaces from solid Ta, which needn't be in equilibrium with this compound.", "search": "One Ta atom was replaced in each of 4 of its planes, which belong to 2 unlike sublattices. Energies are compared within each. At each site, PET-MAD relaxed 32 starts up to 1.5 Å off the site, and DFT the lowest one or two that stayed within 2.4 Å of it and left the other atoms on theirs. Any structure in which whole planes of the film had slid was set aside, even if lower, since these values are for the unfaulted film. The guest may be lower between the atoms, on top of the face, or where a neighbour has filled the site, none of which is sought here, and nor is any barrier.", "known_errors": ["Our check against measurements, mostly quoted ones, had only lone atoms in pure metals, with no halogen and only two on a lattice site. It added the interstitials' zero-point energies. For the deepest H's energy against the enthalpy of solution in the bulk, in 14 cases (H), rev-vdW-DF2 was off by a mean 0.11 eV (24% of their mean size), and by 21% in the changes between them, which met our mark. The first figure is 42% in RPBE, 52% in BEEF-vdW and 23% in r²SCAN+rVV10. For the face's state against the deepest, beside the enthalpy of segregation, in 15 cases (C, S, Si and H), rev-vdW-DF2 was off by a mean 0.29 eV (23% of their mean size), and by 56% in the changes between them, which missed our mark. The first figure is 25% in RPBE, 25% in BEEF-vdW and 30% in r²SCAN+rVV10. Those on a lattice site were off by 0.70 eV (50%) and 0.75 eV (79%), against measurements that we had marked beforehand as weak.", "In random samples, the differences between a case's states and tops moved by a mean 0.01 eV (1% of their mean size) and at most 0.10 eV, in 174 cases, with two more k-points each way in rev-vdW-DF2. Lone atoms' formation energies then moved by a mean 0.01 eV (1% of their mean size) and at most 0.14 eV, in 171 cases. The Bader charges' grid wasn't tested.", "Our DFT code, a second code with its own datasets, differed on the energies between states and tops by a mean 0.02 eV (1% of their mean size) and at most 0.14 eV, in 122 cases, and in r²SCAN+rVV10 by a mean 0.02 eV (1% of their mean size) and at most 0.15 eV, in 122 cases. It didn't repeat the formation energies.", "On lattice sites, a larger slab moved those differences in rev-vdW-DF2 by a mean 0.11 eV (13% of their mean size) and at most 0.53 eV, in 18 cases, and the formation energies by a mean 0.09 eV (5% of their mean size) and at most 0.59 eV, in 20 cases.", "Between the atoms, a larger slab moved those differences in rev-vdW-DF2 by a mean 0.08 eV (4% of their mean size) and at most 0.37 eV, in 9 cases, and the formation energies by a mean 0.05 eV (4% of their mean size) and at most 0.20 eV, in 9 cases.", "With three times the starts, on the same potential, 1 of 119 states and 1 of 15 tops were new or over 0.05 eV lower."], "sites": [{"site_under_the_outermost_atoms_Å": 0.6, "sublattice": "A", "the_guest_lies": "beside or over the vacancy, rather than in it", "formation_energy_eV": {"rev-vdW-DF2": 0.93, "RPBE": 1.07, "BEEF-vdW": 0.74, "r²SCAN+rVV10": 1.08, "range": "0.34 eV, 36% of their mean size", "signs": "agree"}, "energy_over_that_at_3.7_Å_eV": {"rev-vdW-DF2": -6.09, "RPBE": -6.22, "BEEF-vdW": -6.27, "r²SCAN+rVV10": -6.5, "range": "0.41 eV, 7% of their mean size", "signs": "agree"}, "in_rev-vdW-DF2": {"move_off_the_site_Å": 1.85, "height_over_the_clean_face's_outermost_atoms_Å": 0.66, "nearest_neighbours_Å": {"N": [1.74], "Ta": [2.51, 2.71]}, "bader_charge_e": -0.13, "largest_move_of_a_film_atom_Å": 0.25, "it_and_its_neighbours_Å": "S 0.00 0.00 0.66; N -1.06 1.23 0.02; Ta 0.63 1.87 -0.88; Ta 1.59 -1.10 -1.23"}}, {"site_under_the_outermost_atoms_Å": 0.9, "sublattice": "B", "the_guest_lies": "beside or over the vacancy, rather than in it", "formation_energy_eV": {"rev-vdW-DF2": 2.17, "RPBE": 2.33, "BEEF-vdW": 2.01, "r²SCAN+rVV10": 2.38, "range": "0.37 eV, 17% of their mean size", "signs": "agree"}, "energy_over_that_at_3.3_Å_eV": {"rev-vdW-DF2": -2.8, "RPBE": -3.06, "BEEF-vdW": -3.12, "r²SCAN+rVV10": -3.18, "range": "0.38 eV, 13% of their mean size", "signs": "agree"}, "in_rev-vdW-DF2": {"move_off_the_site_Å": 1.48, "height_over_the_clean_face's_outermost_atoms_Å": -0.15, "nearest_neighbours_Å": {"N": [1.78], "Ta": [2.51, 2.56]}, "bader_charge_e": -0.19, "largest_move_of_a_film_atom_Å": 1.14, "it_and_its_neighbours_Å": "S 0.00 0.00 -0.15; N -0.30 0.64 -1.78; Ta -1.30 2.12 -0.54; Ta 1.58 1.72 -1.22"}}, {"site_under_the_outermost_atoms_Å": 3.3, "sublattice": "B", "the_guest_lies": "in the site", "formation_energy_eV": {"rev-vdW-DF2": 4.97, "RPBE": 5.39, "BEEF-vdW": 5.14, "r²SCAN+rVV10": 5.55, "range": "0.58 eV, 11% of their mean size", "signs": "agree"}, "in_rev-vdW-DF2": {"move_off_the_site_Å": 0.71, "height_over_the_clean_face's_outermost_atoms_Å": -2.81, "nearest_neighbours_Å": {"N": [2.2, 2.24, 2.54], "Ta": [2.27]}, "bader_charge_e": -0.4, "largest_move_of_a_film_atom_Å": 0.22, "it_and_its_neighbours_Å": "S 0.00 0.00 -2.81; N 1.42 -1.62 -3.30; N -0.39 1.60 -4.33; Ta 0.44 0.89 -0.76; N -2.25 -1.05 -2.24"}}, {"site_under_the_outermost_atoms_Å": 3.7, "sublattice": "A", "the_guest_lies": "in the site", "formation_energy_eV": {"rev-vdW-DF2": 7.02, "RPBE": 7.29, "BEEF-vdW": 7.02, "r²SCAN+rVV10": 7.58, "range": "0.56 eV, 8% of their mean size", "signs": "agree"}, "in_rev-vdW-DF2": {"move_off_the_site_Å": 0.74, "height_over_the_clean_face's_outermost_atoms_Å": -3.58, "nearest_neighbours_Å": {"N": [1.76, 1.85], "Ta": [2.48]}, "bader_charge_e": 0.5, "largest_move_of_a_film_atom_Å": 0.17, "it_and_its_neighbours_Å": "S 0.00 0.00 -3.58; N -0.35 -0.02 -1.85; N -1.22 -1.24 -4.21; Ta -2.35 0.11 -2.82"}}], "doubts": ["Some of these results are doubtful; see the notes after them."], "notes_on_the_results": {"doubts": ["The state at 0.6 Å isn't the lowest that was found. A structure with the guest over 2.4 Å from the site lies 1.09 eV lower, in rev-vdW-DF2 on the structures' mesh, and such structures weren't sought for themselves.", "The state at 0.9 Å isn't the lowest that was found. A structure with the guest over 2.4 Å from the site lies 2.41 eV lower, in rev-vdW-DF2 on the structures' mesh, and such structures weren't sought for themselves.", "The state at 3.7 Å isn't the lowest that was found. A structure with one of the film's atoms moved by over 1.5 Å lies 3.47 eV lower, in rev-vdW-DF2 on the structures' mesh, and such structures weren't sought for themselves."]}, "run_times": ["rev-vdW-DF2 single points on a crystal at several volumes in VASP, 2 runs (1 to 6 atoms): 398 to 472 s each on 16 vCPUs (AMD EPYC).", "RPBE single points on a crystal at several volumes in VASP, 2 runs (1 to 6 atoms): 25 to 100 s each on 16 vCPUs (AMD EPYC).", "BEEF-vdW single points on a crystal at several volumes in VASP, 2 runs (1 to 6 atoms): 386 to 478 s each on 16 vCPUs (AMD EPYC).", "r²SCAN+rVV10 single points on a crystal at several volumes in VASP, 2 runs (1 to 6 atoms): 97 to 345 s each on 16 vCPUs (AMD EPYC, Intel Xeon).", "a search with the learned potential PET-MAD, 5 runs (90 atoms): 73 to 136 s each on 16 vCPUs (AMD EPYC, Intel Xeon).", "rev-vdW-DF2 relaxation of a slab in VASP, with the learned potential PET-MAD choosing the steps, 12 runs (90 atoms): 641 to 2,434 s each on 16 vCPUs (AMD EPYC, Intel Xeon).", "rev-vdW-DF2 single point on a slab in VASP, with Bader's charges by critic2, 5 runs (90 atoms): 1,115 to 1,353 s each on 16 vCPUs (AMD EPYC).", "RPBE, BEEF-vdW and r²SCAN+rVV10 single points on a slab in VASP, 5 runs (90 atoms): 3,351 to 9,609 s each on 16 vCPUs (AMD EPYC, Intel Xeon).", "rev-vdW-DF2 test for spin in VASP, 5 runs (90 atoms): 1,220 to 1,761 s each on 16 vCPUs (AMD EPYC, Intel Xeon).", "rev-vdW-DF2 relaxation of a molecule, and its single points in four functionals, in VASP, 2 runs (2 to 3 atoms): 132 to 206 s each on 16 vCPUs (AMD EPYC)."]}